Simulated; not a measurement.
{"material": "Pn-3m SiC₂N₄(111), distorted by relaxation, on monolayer MoS₂", "what": "A dielectric film's permittivity, and the inverse capacitance of its ideal interface, calculated in r²SCAN+rVV10", "check_against_measurements": "The interface capacitance from this method failed its check against measurements, so it is only an ideal, abrupt interface's and shouldn't be taken for a real device's. On six measured capacitors it did worse than guessing, being about 60 m²/F too low for two of amorphous Al₂O₃, for which sapphire stood in, and from 7 too low to 9 too high for the others. The permittivities were far better than guessing, but also missed the bars that were set beforehand: the static one through a few crystals with soft modes, and the electronic one narrowly.", "cell": {"method": "Both lattices are from r²SCAN+rVV10 in VASP, and the channel is strained to fit the film. This is the pair's smallest fit, whose faces needn't be those that would grow. The learned potential PET-MAD, with D3's dispersion, relaxed 32 placings and chose the endings and how the two lie, on a thicker channel that was then cut to one layer. r²SCAN+rVV10 in our DFT code then relaxed the stack to 0.01 eV/Å, within any symmetry that it nearly had, and with the channel's furthest plane of atoms held where that potential left it. The DFT runs have no spin. It wasn't searched for unstable modes, and nothing tests whether the two would react.", "film": {"bulk_lattice_lengths_A": [6.639, 6.639, 6.639], "atoms": 84, "thickness_between_outer_atoms_A": 17.2, "plane_at_the_interface_before_relaxing": "1 Si and 1 N"}, "channel": {"bulk_lattice_lengths_A": [3.175, 3.175, 12.402], "atoms": 27, "thickness_between_outer_atoms_A": 3.2, "plane_at_the_interface_before_relaxing": "9 S", "strain_in_the_plane": "−1.4% and −1.4%"}, "shortest_distance_across": "2.33 Å, from the channel's S to the film's Si"}, "warnings": ["The film meets the channel with a bare cut of its crystal, whose atoms lack neighbours. A real, passivated face may lie further off, and each Å of vacuum adds 11.3 m²/F.", "Some of these results are doubtful; see the notes after them."], "with_frozen_ions": {"method": "r²SCAN+rVV10, with electrons and then holes drawn in by a charged sheet over the film. The ions are frozen.", "program": "our DFT code", "no_value": "The gate changed the filling of the film's own levels by more than our limit, which is 2% of the added carriers, with both electrons and holes. That says nothing of a real stack's leakage, since this functional's gaps are too narrow and the levels may belong to the film's cut faces."}, "bulk_crystal": {"method": "The dielectric response of the film's bulk crystal in r²SCAN+rVV10, along the film's normal, at 0 K and in a fixed cell", "program": "our DFT code", "known_error": "Against measurements, the electronic value was 5% too high on average (41 crystals). The static one was a median of 5% off (43), but up to 60% too high where a mode is soft, and over three times too high in rutile.", "why_null": "The crystal has an unstable mode at 0 K, and so no static permittivity.", "pressure_at_this_lattice_GPa": -0.1, "static_permittivity": null, "electronic_permittivity": 2.49}, "structure": {"about": "As relaxed above. The first 84 atoms are the film's.", "cell_in_the_plane_A": [[9.39, 0.0], [-4.695, 8.132]], "symbols": "N Si N N N C C C C N N N Si N N Si N N N C C C C N N N Si N N Si N N N C C C C N N N Si N N Si N N N C C C C N N N Si N N Si N N N C C C C N N N Si N N Si N N N C C C C N N N Si N S Mo S S Mo S S Mo S S Mo S S Mo S S Mo S S Mo S S Mo S S Mo S", "positions_A": "-0.40 7.52 27.24; 6.65 4.66 27.59; 8.24 4.20 27.59; 5.61 3.40 27.98; 6.26 6.04 28.44; 0.77 7.37 27.13; 9.18 3.47 27.85; 4.50 2.92 28.08; 6.37 7.24 28.52; 10.14 2.81 28.11; 3.43 2.43 28.24; 6.36 8.43 28.70; 6.68 9.82 27.79; 2.05 7.19 27.00; -2.76 9.49 26.14; 2.63 7.06 25.48; 4.17 6.16 25.51; 1.62 6.17 24.41; 3.08 8.51 24.68; 1.87 0.66 25.16; 5.20 5.64 25.61; 0.50 5.71 24.46; 7.66 1.57 24.77; 6.32 5.04 25.83; 8.79 5.23 24.42; 7.60 2.78 24.84; 7.36 4.40 24.52; 1.79 -0.04 24.17; 6.42 4.64 23.12; 1.54 0.31 22.53; -1.78 7.97 21.65; 4.90 7.61 21.93; 1.30 1.98 22.37; 6.40 4.06 22.05; -0.86 7.21 21.51; 3.85 7.15 21.58; 1.48 3.09 21.94; 0.05 6.45 21.32; 2.81 6.70 21.19; 1.65 4.23 21.57; 1.49 5.72 20.82; 6.29 3.48 21.00; 1.43 5.49 19.14; 6.94 3.15 19.47; 8.46 2.46 19.66; 5.93 2.08 18.66; 7.08 4.59 18.59; 0.89 5.81 18.11; 9.49 1.92 19.34; 4.86 1.53 18.64; 6.90 5.79 18.62; 10.56 1.40 19.14; 3.83 0.91 18.60; 6.70 6.97 18.62; 2.25 0.46 18.25; 0.38 6.13 17.07; 1.97 0.71 16.59; -0.14 6.06 15.47; 0.80 4.94 14.59; -1.76 5.61 15.40; 0.03 7.57 14.74; 1.37 0.32 15.63; 1.88 4.38 14.67; -2.79 4.99 15.27; 4.75 0.64 14.85; 2.90 3.77 14.69; 5.53 4.45 15.19; 4.82 1.84 14.94; 4.52 3.39 14.30; 10.13 -0.04 14.66; 4.72 3.50 12.65; -4.22 7.78 13.05; -3.00 6.82 12.37; 3.70 6.97 12.89; 0.39 1.09 12.17; 5.84 3.40 12.06; -1.92 6.36 12.15; 2.82 6.42 12.32; 0.47 2.28 12.04; -0.82 5.94 11.90; 1.92 5.87 11.73; 0.62 3.45 11.84; 0.50 5.05 11.51; 6.87 3.32 11.47; 2.06 2.36 6.01; 0.49 1.44 7.57; 2.07 2.31 9.15; 5.19 2.34 6.00; 3.63 1.44 7.56; 5.18 2.33 9.15; -1.08 2.35 6.01; 6.75 1.44 7.58; -1.07 2.31 9.15; -1.05 7.75 6.01; -2.63 6.85 7.57; -1.09 7.79 9.15; 2.05 7.75 6.02; 0.49 6.88 7.61; 2.07 7.78 9.16; -4.20 7.75 6.01; 3.62 6.85 7.59; -4.20 7.76 9.14; 0.49 5.05 6.06; -1.09 4.13 7.61; 0.48 5.05 9.17; 3.62 5.04 6.02; 2.08 4.14 7.61; 3.65 5.05 9.16; -2.62 5.04 6.01; 5.20 4.14 7.58; -2.66 5.06 9.16"}, "notes_on_the_results": {"warnings": ["In the film's middle, bonds have changed by 0.01 Å rms and the spacing by −14.7%. So it is no longer quite the named crystal."]}, "run_times": ["structure search with the learned potential PET-MAD and D3 (138 atoms): 358 s on 16 vCPUs (Intel Xeon).", "r²SCAN+rVV10 relaxation of the stack in our DFT code (111 atoms): 1,402 s on 16 vCPUs (AMD EPYC).", "r²SCAN+rVV10 gating of the stack with frozen ions in our DFT code, 2 runs (111 atoms): 269 to 301 s each on 16 vCPUs (AMD EPYC).", "r²SCAN+rVV10 dielectric response of the bulk crystal in our DFT code (14 atoms): 50 s on 16 vCPUs (AMD EPYC)."]}